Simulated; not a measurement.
{"formula": "LaZnGe", "space_group": "I4_1md", "property": "Bader charges", "method": {"name": "r²SCAN, with Bader's analysis of the density", "program": "our DFT code", "known_error": "In our tests on over 100 crystals, our DFT code's and VASP's mean charges of an element differed by 0.01 e in the median, and by about 0.3 e at most, in perchlorates, where our DFT code's match a calculation with all the electrons."}, "notes": ["A Bader charge is not an oxidation state: in a salt it's usually smaller, and in an alloy it also counts how the atoms share the space.", "Our own script averages the atoms' charges, and gives any maximum of the density on a bond between two like atoms of a non-metal or metalloid to those atoms.", "Electrons between the atoms, as in an electride, count as an atom's unless the density has a maximum there."], "caution": "The crystal's structure or ground state is in some doubt; see the notes after the results.", "values": {"mean_charges_e": {"La": 1.48, "Zn": -0.34, "Ge": -1.15}, "mean_basin_volumes_Å3": {"La": 23.6, "Zn": 19.5, "Ge": 26.2}}, "structure": {"cell": {"a": 4.321, "c": 14.852}, "sites": [["La", "4a", 0, 0, 0], ["Zn", "4a", 0, 0, 0.4172], ["Ge", "4a", 0, 0, 0.5833]], "relaxed_in": "r²SCAN", "starting_structure": "a calculated one from the Alexandria database"}, "ground_state": {"method": "r²SCAN", "program": "our DFT code", "energy_above_hull_meV_per_atom": 18, "magnetic_order": "ferromagnetic", "kind_of_order_is_decided_in_this_method": false}, "notes_on_the_results": {"notes": ["The remaining notes are on the crystal's structure and ground state.", "The crystal lies 18 meV per atom above another structure of this formula, one built by analogy with a form of PrZnGe, in space group P6_3/mmc.", "The magnetic order is undecided, since a rougher run with opposed spins, which are slight within the atomic spheres, ended near or below parallel spins and wasn't followed up. DFT often gives a metal weak moments that the real one lacks, so this one's may not be real."]}, "run_times": {"this_property": ["Our DFT code, r²SCAN single point with Bader charges (6 atoms, 800 k-points, spin-polarised): 3.1 min on 4 vCPUs (Intel Xeon)."]}}